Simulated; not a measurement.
{"film": "amorphous In–W–Zn oxide (In:W:Zn = 3:1:2)", "defect": "one added H", "series": "Added H atoms in amorphous In–W–Zn oxide (In:W:Zn = 3:1:2), from site to site", "method": "Plane-wave PAW DFT in our DFT code, at the one k-point (¼, ¼, ¼) and at the film's own fixed lattice. r²SCAN found the structures, with the middle of a smooth cutoff at 330 eV in the searches and then at 540 eV. HSE06, DD-PBE0 and HISS are single points at those structures, at 510 eV. DD-PBE0 has 1/ε∞ = 0.254 of exact exchange, by the film's calculated ε∞, and HISS is a double range-separated hybrid. An even number of electrons was relaxed without spin, and then tested for a lower magnetic state in r²SCAN, but in the hybrids' single points only at saddles with a narrow gap, and where W has about a fifth or more of r²SCAN's highest filled level. \"HSE06, relaxed\" is no single point, but has each structure converged again in HSE06. At each charge DFT relaxed starting structures about the site, and for a full shell that stayed there a learned potential proposed more. The lowest form at the site was taken, which needn't be the lowest in the cell. Where hops were searched, it then settled, step by step, into any lower minimum that it reaches with its electrons kept, either over less than 0.2 eV or, if that minimum is no hop away, by a way no higher than its lowest hop. Values are for the settled form unless they say otherwise. No search was made for single electrons on one or two W ions, which r²SCAN may not hold. H was searched throughout one sphere, of radius 3.5 Å about an O, so its forms lie at different places. At +1 it's a hydroxyl. At −1 it was searched as H⁻ on metal, and separately as a hydroxyl beside two electrons that metals trap within 4.2 Å of the H, and a level takes the lower of those in each method unless it says otherwise. That second search mostly began by drawing two metals together as the O between them made way, or by making room for a lone pair on any Sn, Sb or Ge. It had no learned potential, hops or settling, so how fast its form arises is unknown, and charge 0 wasn't started from it. A formation energy has the Fermi level at the conduction edge, counts O from ½O₂ and H from ½H₂ at rest, and has Kumagai and Oba's correction for a charge's images. A level (q/q′) is the Fermi level at which those charges tie. Levels are counted from the same method's conduction edge in the perfect cell, with its atoms at rest, so a negative one is in the gap and a positive one in the band. That edge is at Γ, from a 2×2×2 mesh. Electrons that spread over more than a quarter of the atoms are the band's, and give no value. Atoms' shares and charges, lengths and harmonic wavenumbers are r²SCAN's. A free energy adds the ideal gas and three modes for each atom that comes or goes, and no other change in the film's vibrations or edges. To see whether the glass itself had relaxed, each full shell's form was undone, with any missing O put back in the best of up to 25 holes. A form one hop away wasn't, and may include such a gain. It's the end of one of the lowest few hops, and others may end lower. A metal counts as bonded to O and to H within 2.65 and 2.45 Å for In, 2.55 and 2.25 Å for W and 2.5 and 2.25 Å for Zn. A bond to O is broken or made if it passes that by 0.15 Å on both sides. Coordinates are in Å from the O, the vacant site, the H or the middle of two H.", "film's_making": "The film is modelled by 6 cubic and periodic cells of 155 atoms, with no surface and no hydrogen of their own. They're fully oxidised (In at +3, W at +6, Zn at +2), so no cation dopes them, and they have no carriers. A learned potential cooled each from a melt, at 30 K/ps from 1,900 to 700 K, at no pressure. Its cations began mixed at random, and cells so small can't show whether they would separate. r²SCAN relaxed the cells to zero pressure, though a cube keeps a shear stress, mostly of 1 to 2 GPa, and aged them: it put a vacancy (neutral, and +2) or a proton at each O, or a hydride beside each metal atom, relaxed, undid that and relaxed again, and kept forms that were over 0.04 eV lower with no O–O or metal–metal bond. A wider search can still find lower ones. A sputtered or ALD film isn't made so, and its structure may differ.", "known_errors": "A random sample of defects was repeated, across some tens of amorphous oxides of In or Sn with various other cations. At the same structures, 34 r²SCAN levels differed in VASP by 0.03 eV, and 70 formation energies by 0.05 (root mean squares; 2 and 4% of the gap). From each method's conduction edge, 136 levels lay on average 0.53 eV higher in r²SCAN than in the RPA with G₀W₀'s edge, and 0.38 higher in HSE06 (20 and 14% of G₀W₀'s gap). DD-PBE0's and HISS's differed from the RPA's by 2 and 4% of it (root mean squares), though their gaps are 19 and 23% wider. None of those was a one-electron level, or that of a hydroxyl's own search. At 16 sites in ten oxides with other cations than In, Ga and Zn, about 50% more starts were added to r²SCAN's search for a hydroxyl at −1. Fourteen kept their energy within 0.05 eV. One came out 0.09 eV higher, and one 0.74 lower, which lowers its level by about a third of r²SCAN's gap. The following tests are of the same methods in amorphous In–Ga–Zn oxides. At 34 sites r²SCAN's search was repeated with twice the effort and another seed. Of their 60 forms, 49 kept their energy within 0.05 eV. Seven came out lower, by up to 0.4 eV (about 30% of r²SCAN's gap), and four higher, by up to 0.75. Forms in five compositions were relaxed again in cells eight times as large, in r²SCAN at the lower cutoff and with no new search. Some bare vacancies then gave their electrons to the band, and fell by 0.4 to 1.5 eV (30% of r²SCAN's gap or more), so the small cell can hold forms that a film wouldn't. They were all three neutral ones whose filled level lay within 0.3 eV of the conduction edge, three of 13 from there to 0.7, and seven of nine at +1 within 0.6, but none of 13 deeper forms. With electrons kept at the defect, 39 levels moved by 0.05 eV (root mean square; 4% of that gap), and 81 formation energies by 0.06, but 20 others, in which more than five atoms move over 0.5 Å, by 0.18 (15%). Those tests were made before the hydroxyl was searched at −1. With about twice the starts its energy stayed within 0.05 eV at 17 of 24 sites, fell at six, by up to 0.3 eV (about 25% of r²SCAN's gap), and rose at one, by 0.4. A site then also starts from the whole cell's other minima, which lowered about one in eight, by a median of 0.3 eV and up to 1.2. Others may be missed by as much. In cells eight times as large, 20 forms with two electrons trapped beside one H were relaxed again too. Five of the nine whose filled level lay over r²SCAN's conduction edge or within 0.3 eV of it gave them to the band, but none of 11 deeper ones. With their electrons kept, their levels moved by 0.05 eV (root mean square; 3% of r²SCAN's gap). With the hydroxyl, 13 r²SCAN levels differed in VASP by 0.02 eV (2% of the gap), and 11 lay on average 0.57 eV over the RPA's, HSE06's 0.36 over, DD-PBE0's 0.04 under and HISS's 0.06 over (19, 12, 1 and 2% of G₀W₀'s gap). The correction for images puts its whole charge at the H, which by a model of two point charges lowers its level by about 0.02 eV.", "lab_check": "Nothing that this method gives for defects in this film has been checked against measurements. Against six measured amorphous oxides with Sn or Mg, HSE06's gaps were on average 31% too narrow, and HISS's and DD-PBE0's 12 and 15% off (root mean squares). What follows is of the same method in oxides of In, Ga and Zn alone. We found no measured thermodynamic level or formation energy of this defect in an amorphous film, so those and their trends with composition are unchecked. r²SCAN and HSE06 make H a shallow donor in crystalline ZnO, In₂O₃ and β-Ga₂O₃, as H or muonium is observed to be, while DD-PBE0 and HISS put its (+1/−1) level 0.3 eV under β-Ga₂O₃'s conduction edge. In dense amorphous InGaZnO₄ each method makes the lowest H⁺ stabler than the lowest H⁻ up to the conduction edge, in all eight cells, and in HSE06 no neutral atom was stable at any of 58 sites, as measured carriers and muons imply. A hydroxyl beside two trapped electrons, which was searched after that check, is stabler than the cell's lowest H⁺ at the edge in one of them in DD-PBE0 and HISS, and in none in r²SCAN or HSE06. With no bar set, H⁻'s filled level there (at the 50 or so sites where it stood out from the valence band) was on average 27% shallower in HSE06 than a measured state that grows with H but may be OH's, and 3 to 6% deeper in HISS and DD-PBE0. Five of hydrogen's harmonic wavenumbers in crystalline ZnO and In₂O₃ were 5.3% from measured ones in r²SCAN (root mean square, with the stretches' anharmonicity taken out), which just misses our bar of 5%. HSE06's gap of amorphous InGaZnO₄ is 21% under measured ones, and DD-PBE0's and HISS's are 8 to 9% over.", "cell": {"atoms": "In30 W10 Zn20 O95", "side_Å": 12.56, "film's_density_g/cm³": 6.67}, "site": "cell 5, site 111, an O that was chosen at random, apart from its cell's others", "cell's_gap_eV": {"r²SCAN": 1.87, "HSE06": 2.98, "DD-PBE0": 3.73, "HISS": 3.85, "HSE06, relaxed": 3.05}, "calculated_static_permittivity_in_the_correction": 18.7, "charges": [{"charge": "+1", "starting_structures": "58, of which 13 went to another place or bonding", "hydrogen_is": "a hydroxyl", "hydrogen": [{"nearest_O_Å": 0.972, "next_O_Å": 2.36, "between_those_O_Å": 3.33, "nearest_O's_metals": "In at 2.12 Å (6 O), In at 2.31 Å (6 O), In at 2.43 Å (6 O)", "Bader_charge_e": 0.58}], "from_the_chosen_site_Å": 3.06, "film's_change": {"furthest_move": "O by 1.24 Å", "move_over_0.5_Å": "6 O and 3 In", "bonds_broken": "3 In–O and 1 Zn–O", "bonds_made": "6 In–O, 1 W–O and 1 Zn–O"}, "atoms_within_3.5_Å_xyz": "H 0.00 0.00 0.00; O 0.00 -0.84 0.48; O -0.09 1.95 -1.31; In 2.03 -1.34 0.82; O -0.50 -1.27 -2.22; O -2.64 -0.19 0.02; O -1.14 1.33 2.01; O 2.50 0.20 -1.03; In -1.60 -0.63 2.14; In -1.73 -2.05 -0.71; In -2.06 1.89 0.15; O 1.86 1.88 1.40; In 1.96 2.24 -0.68; In 1.94 -1.02 -2.58", "H's_wavenumbers_cm⁻¹": [3620, 1039, 637], "formation_energy_eV": {"r²SCAN": -0.27, "HSE06": -0.16, "DD-PBE0": 0.17, "HISS": 0.0, "HSE06, relaxed": -0.13}, "of_which_the_images'_correction_in_r²SCAN_eV": 0.1}, {"charge": "0", "searched_without": "any start from the hydroxyl beside trapped electrons, which with one electron may be a form too, and the lowest", "starting_structures": "2, of which 1 gave electrons to the conduction band", "hydrogen_is": "H on metal", "hydrogen": [{"nearest_O_Å": 2.349, "its_metals": "Zn at 1.72 Å (4 O), Zn at 1.79 Å (4 O)", "Bader_charge_e": -0.15}], "from_the_chosen_site_Å": 2.34, "film's_change": {"furthest_move": "O by 0.19 Å"}, "formation_energy_eV": {"r²SCAN": 1.86}}, {"charge": "−1", "searched_as": "H⁻ on metal", "starting_structures": "45, of which 6 went to another place or bonding and 3 gave electrons to the conduction band", "hydrogen_is": "H on metal", "hydrogen": [{"nearest_O_Å": 2.421, "its_metals": "Zn at 1.60 Å (4 O), Zn at 1.79 Å (4 O)", "Bader_charge_e": -0.38}], "from_the_chosen_site_Å": 2.3, "film's_change": {"furthest_move": "O by 0.36 Å"}, "atoms_within_3.5_Å_xyz": "H 0.00 0.00 0.00; Zn -1.51 0.48 -0.19; Zn 0.76 1.19 -1.09; O 0.91 -1.18 1.91; O 1.42 2.00 0.73; O -0.82 0.78 -2.30; O 0.95 -2.16 -1.08; O -1.87 -0.36 1.87; O 2.30 0.17 -1.70; O -1.67 2.51 0.10; In 2.26 0.46 2.00; O -3.29 -0.30 -0.44; W -0.77 -1.17 3.05; W 2.59 -1.62 -1.50", "H's_wavenumbers_cm⁻¹": [1618, 1125, 654], "highest_filled_Kohn–Sham_level_with_over_8%_on_H,_where_near_or_over_the_valence_edge_eV": {"r²SCAN": -1.13, "HSE06": -2.01, "DD-PBE0": -2.75, "HISS": -2.71, "HSE06, relaxed": -2.1}, "formation_energy_eV": {"r²SCAN": 0.72, "HSE06": 0.59, "DD-PBE0": 0.24, "HISS": 0.2, "HSE06, relaxed": 0.56}, "of_which_the_images'_correction_in_r²SCAN_eV": 0.09, "to_add_for_a_free_energy_eV": {"for its H, against 0.05 bar of H₂": {"100 °C": 0.33, "250 °C": 0.45}}}, {"charge": "−1", "searched_as": "a hydroxyl beside two trapped electrons", "starting_structures": "100, of which 22 gave electrons to the conduction band, 19 went to another place or bonding and 9 trapped their charge elsewhere in the film", "hydrogen_is": "a hydroxyl", "hydrogen": [{"nearest_O_Å": 1.003, "next_O_Å": 1.66, "between_those_O_Å": 2.64, "nearest_O's_metals": "In at 2.12 Å (5 O), In at 2.37 Å (5 O), In at 2.38 Å (6 O)", "Bader_charge_e": 0.62}], "trapped_electrons": {"of_the_highest_filled_level": "In with 4 O has 21% (and gains 0.61 e), In with 4 O has 17% (and gains 0.52 e)", "closest_of_those_metals": "In–In at 2.83 Å, against 3.53 in the perfect film"}, "from_the_chosen_site_Å": 3.22, "film's_change": {"furthest_move": "O by 1.79 Å", "move_over_0.5_Å": "5 O, 2 In and 1 Zn", "bonds_broken": "5 In–O and 1 Zn–O", "bonds_made": "2 In–O, 2 W–O and 2 Zn–O"}, "atoms_within_3.5_Å_xyz": "H 0.00 0.00 0.00; O 0.26 -0.82 -0.51; O -0.71 1.08 1.05; In 2.07 -1.32 0.46; In -1.83 1.80 -0.64; In -1.79 -1.88 -1.10; O -0.06 2.11 -1.88; O -2.85 -0.01 -0.81; O 1.95 2.07 0.87; In 1.18 -0.82 -2.69; O 1.67 -0.40 2.54; O 2.55 0.38 -1.67; In -1.91 0.23 2.49; O -0.99 -1.14 -2.89; In 2.00 2.37 -1.24; In 0.17 2.96 1.73; O -2.11 -2.56 0.90; O 1.18 -2.80 1.73", "H's_wavenumbers_cm⁻¹": [2967, 1200, 878], "trapped_electrons'_Kohn–Sham_level_eV": {"r²SCAN": -1.27, "HSE06": -1.9, "DD-PBE0": -2.62, "HISS": -2.45, "HSE06, relaxed": -1.94}, "formation_energy_eV": {"r²SCAN": 0.23, "HSE06": -0.07, "DD-PBE0": -0.41, "HISS": -0.47, "HSE06, relaxed": -0.1}, "of_which_the_images'_correction_in_r²SCAN_eV": 0.02, "relaxed_at_+1,_in_r²SCAN_at_the_lower_cutoff": {"over_the_form_given_at_+1_eV": 0.17, "film's_furthest_atom_from_its_first_place_Å": 1.67}}], "level_(+1/−1)_from_the_conduction_edge_eV": {"r²SCAN": 0.25, "HSE06": 0.04, "DD-PBE0": -0.29, "HISS": -0.23, "HSE06, relaxed": 0.02}, "that_level_with_each_form_at_−1_eV": {"searched as H⁻ on metal": {"r²SCAN": 0.5, "HSE06": 0.37, "DD-PBE0": 0.03, "HISS": 0.1, "HSE06, relaxed": 0.34}, "searched as a hydroxyl beside two trapped electrons": {"r²SCAN": 0.25, "HSE06": 0.04, "DD-PBE0": -0.29, "HISS": -0.23, "HSE06, relaxed": 0.02}}, "stable_charge_at_the_conduction_edge,_before_any_hop": {"r²SCAN": "+1", "HSE06": "+1", "DD-PBE0": "−1", "HISS": "−1", "HSE06, relaxed": "+1"}, "those_methods_agree_on_it": false, "notes": ["At charge +1, the film doesn't go back once the defect is undone, but in r²SCAN stays 0.28 eV over where it began.", "At charge 0, in relaxed HSE06, the electrons lie in the conduction band, so there is no value.", "At charge 0, the program warns of gap_may_close in relaxed HSE06.", "At charge 0, relaxing in HSE06 led to another structure, with a move of 2.1 Å, so that has no value.", "In the second form at −1, a start whose charge was trapped further off, and so doesn't count as this defect's, lay 0.1 eV lower in the search.", "In the second form at −1, the film doesn't go back once the defect is undone, but in r²SCAN stays 0.43 eV over where it began."], "note_on_the_runs": "A run of rough relaxations has up to four, with the time of all and the steps of the longest.", "run_times": ["rough r²SCAN relaxations of a search, in our DFT code, 60 runs (155 to 156 atoms): 52 to 1,797 s each on 4 vCPUs (AMD EPYC, Intel Xeon).", "relaxations with a learned potential, and not DFT, 2 runs (156 atoms): 3 s each on one shared H100.", "r²SCAN relaxation and single point, in our DFT code, 7 runs (155 to 156 atoms): 209 to 601 s each on 8 vCPUs (AMD EPYC, Intel Xeon).", "single points in HSE06, DD-PBE0, HISS, with the search for lower states, in our DFT code, 4 runs (156 atoms): 831 to 3,253 s each on 16 vCPUs (AMD EPYC, Intel Xeon).", "HSE06 relaxation and single point, in our DFT code, 3 runs (156 atoms): 539 to 1,316 s each on 16 vCPUs (AMD EPYC, Intel Xeon).", "r²SCAN force constants by finite differences, in our DFT code, 3 runs (156 atoms): 226 to 667 s each on 8 vCPUs (AMD EPYC, Intel Xeon).", "HSE06 relaxation and single point, in our DFT code, 2 runs (155 to 156 atoms): 32 to 100 s each on one H100.", "the molecule H₂ in each method, in our DFT code (2 atoms): 42 s on one H200.", "single points in HSE06, DD-PBE0, HISS, with the search for lower states, in our DFT code (155 atoms): 45 s on one H100.", "single points in r²SCAN, HSE06, DD-PBE0, HISS, with the search for lower states, in our DFT code (155 atoms): 114 s on one H100.", "single points in HSE06, with the search for lower states, in our DFT code (155 atoms): 40 s on one H100."]}